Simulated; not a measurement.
{"subject": "Diffusion of one Co adatom on Al(111) with Ru in a quarter of its top layer", "series": ["Adatoms on Al(111) with Ru in a quarter of its top layer, in which the adatom changes", "Co adatoms on Al(111), with a solute in a quarter of its top layer, in which the solute changes"], "substrate": "The cell has Al₆₀Ru₄ and one adatom, in 11.28 × 11.28 Å at 60°, and is 22.4 Å high. It was cut from the fcc crystal (a = 3.990 Å in r²SCAN+rVV10), with close-packed rows along x, and its lowest 32 atoms are held. The added element's arrangement is a chosen model, p(2×2), and wasn't compared with others, such as mixed, clustered or misfitted ones. The clean slab was relaxed in each semilocal method, also from one random shake, which found nothing lower by over 0.02 eV. No other reconstruction was tried, whatever the real face does.", "method": {"r²SCAN+rVV10": "Plane-wave PAW in the DFT code, with a cutoff of 510 eV (the middle of a smooth one), 3 × 3 k-points centred on Γ, Gaussian smearing of 0.15 eV extrapolated to zero, and a dipole correction. Spin is collinear, with a free moment. Each site and saddle is converged to 0.03 eV/Å on DFT's own forces, and each saddle's DFT curvature along its path is negative or nearly zero, unless a doubt says otherwise. Forces had an SCF tolerance of 1e-6 eV an atom, which is looser than the default. Each energy had the default, and the program's search for lower electronic states.", "PBEsol": "Converged in the same way at its own lattice constant (+0.6%), with a cutoff of 420 eV. r²SCAN+rVV10's points didn't give its barriers, so it had a search of its own, from those paths.", "RPBE": "Converged in the same way at its own lattice constant (+1.9%), with a cutoff of 420 eV. Its points began at r²SCAN+rVV10's, and it had no search of its own for other sites or paths.", "search": "The learned potential PET-OMat-S v1.0.0, corrected to this case's 36 r²SCAN+rVV10 points, proposed the structures. From 9 unlike places it found 2 sites and traced 2 paths between sites, and 2 exchanges with one surface atom, of which DFT followed the lowest if it came within about 0.6 eV of the hops. Every energy here is DFT's, but which sites a saddle joins, and the stability of each point in other directions, rest on that corrected potential.", "left_out": "The energies have no zero-point or thermal part, and no spin–orbit coupling. The cell is neutral, and the surface has no defects but those named."}, "known_errors": ["No measurement on a strained, capped, alloyed or partly covered metal was compared. Against 87 measured barriers on flat faces, mostly of metals, r²SCAN+rVV10's median error is 26% (0.08 eV), more often too high than too low, which misses our mark of 20%. Between cases that share an adatom or a substrate and differ by over 0.1 eV, it has the right order in 169 of 186 pairs, with a mean error of 47% of the mean difference. The measurements have errors too, and those of different laboratories sometimes differ severalfold. On the 67 that all three have, the median errors are 25% in r²SCAN+rVV10, 26% in PBEsol and 19% in RPBE.", "Against 26 measured adsorption energies of metal atoms, nearly all on metals, r²SCAN+rVV10's median error is 26% (0.53 eV; always guessing the measured median gives 15%), and it binds too strongly in 21. That misses our mark of 10%.", "A harder search from other starts, begun on another potential, was made for 24 random cases of this sort. It changed none of 31 barriers by over 0.03 eV, and 2 more had a value in only one of the searches. Rearranged structures are only met by chance, and it met one over 0.1 eV below the usual search's lowest in 1 of those cases. In one its lowest site was 1.6 eV (20%) higher.", "In 15 random cases on flat metals, two more layers with a finer k-mesh and more vacuum changed barriers by a mean of 0.01 eV (2% of their mean size) and at most 0.03 eV, and adsorption energies by a mean of 0.04 eV (1% or less of their mean size) and at most 0.14 eV. In 1 case the larger cell gave no barrier. In one more the two cells' lowest sites were unlike structures, 2.8 eV apart.", "In 11 random cases on flat metals, a wider cell changed barriers by a mean of 0.01 eV (3% of their mean size) and at most 0.07 eV, and adsorption energies by a mean of 0.04 eV (1% of their mean size) and at most 0.11 eV. In one more the two cells' lowest sites were unlike structures, 1.1 eV apart."], "meanings": "An adsorption energy is from the clean slab and the free atom, and is negative where the atom binds. A barrier for hopping is the highest saddle on the lowest route that was found from the adatom's lowest site to a copy of it, less that site's energy. A structure counts as rearranged, and not as a site, if an atom of the slab has left its place, or if the adatom lies over 2 Å below where it would touch the slab from above (by covalent radii). In an exchange the adatom takes a surface atom's place, and that atom becomes the adatom. Its barrier also counts from the lowest site.", "doubts": ["Some of these results are doubtful; see the notes after them."], "energies_eV": {"barrier for exchange with a surface atom": {"r²SCAN+rVV10": 0.084, "PBEsol": 0.248, "RPBE": 0.139}, "adsorption energy": {"r²SCAN+rVV10": -2.95, "PBEsol": -3.909, "RPBE": -2.843}, "energy after an exchange, from the adatom's lowest site": {"r²SCAN+rVV10": -1.888}, "adsorption energy in the rearranged structure": {"r²SCAN+rVV10": -5.327}}, "not_found": ["The barrier for hopping in the easiest direction isn't given in r²SCAN+rVV10 and RPBE, as r²SCAN+rVV10's lowest route runs below the site from which it starts, by 1.13 eV on the corrected potential, so the atom may be trapped on the way. That route's top lies 0.26 and 0.31 eV above the site.", "The barrier for hopping in the easiest direction isn't given in PBEsol, as PBEsol's lowest route runs below the site from which it starts, by 1.09 eV on the corrected potential, so the atom may be trapped on the way. That route's top lies 0.30 eV above the site."], "agreement_between_methods": ["The adsorption energy spans 1.066 eV among these 3 methods, or 33% of their mean size.", "They agree on the sign of each energy that more than one of them gives."], "rates_per_second": {"about": "At 25, 100, 250 and 400 °C, for crossing one copy of that saddle from the site that its barrier counts from, by transition-state theory with no tunnelling or recrossing. The prefactors haven't been checked against measurements, and an error of 0.1 eV in a barrier changes a rate 49-fold at 25 °C and 5.6-fold at 400 °C.", "exchange with a surface atom": {"prefactor": "6.2e12, 7.8e12, 1.1e13, 1.4e13 (assumed to be kT/h, so these rates may be tenfold off or more)", "note": "The barrier is under 3 kT from 100 °C in r²SCAN+rVV10, and from 400 °C in RPBE. The motion is then no longer by separate hops, and the rate is only a scale.", "r²SCAN+rVV10": "2.4e11, 5.7e11, 1.7e12, 3.3e12", "PBEsol": "4.0e8, 3.5e9, 4.4e10, 2.0e11", "RPBE": "2.8e10, 1.0e11, 5.0e11, 1.3e12", "fastest_over_slowest": "5.9e2, 1.6e2, 38, 17"}}, "routes_in_r²SCAN+rVV10": {"barrier for exchange with a surface atom": "On the corrected potential the Al atom that is pushed out ends 1.4 Å from where the adatom was."}, "sites_and_saddles_in_r²SCAN+rVV10": {"lowest site": {"place": "an fcc hollow (above no atom of the second layer)", "nearest_neighbours_A": "3 Al at 2.41", "height_over_the_clean_slab's_outermost_atom_A": 1.66, "most_displaced_atom_of_the_slab": "Al, by 0.09 Å", "adatom's_Hirshfeld_moment_muB": 1.99, "cell's_moment_muB": 1.95, "change_in_the_work_function_eV": -0.27, "atoms_around_the_adatom_A": "Co 0.00 0.00 0.00; Al 0.00 1.73 -1.68; Al 1.50 -0.87 -1.68; Al -1.50 -0.87 -1.68; Ru 2.82 1.62 -1.96; Ru -2.82 1.62 -1.96; Ru 0.00 -3.25 -1.96"}, "saddle of the hop, whose barrier isn't given": {"energy_over_the_lowest_site_eV": 0.257, "place": "a bridge", "nearest_neighbours_A": "2 Al at 2.32, 1 Al at 2.80, 1 Ru at 2.91", "height_over_the_clean_slab's_outermost_atom_A": 1.59, "most_displaced_atom_of_the_slab": "Al, by 0.21 Å", "adatom's_Hirshfeld_moment_muB": 1.95, "cell's_moment_muB": 2.01, "change_in_the_work_function_eV": -0.22, "adatom's_rough_share_of_the_motion_along_the_path": 0.94, "atoms_around_the_adatom_A": "Co 0.00 0.00 0.00; Al -1.59 -0.11 -1.69; Al 1.59 -0.11 -1.69; Al 0.00 -2.41 -1.41; Ru 0.00 2.25 -1.84; Al 0.00 -0.89 -3.92; Al -2.86 2.40 -1.60; Al 2.86 2.40 -1.60"}, "saddle of the exchange": {"energy_over_the_lowest_site_eV": 0.084, "nearest_neighbours_A": "2 Al at 2.33, 1 Al at 2.72, 1 Ru at 2.94", "height_over_the_clean_slab's_outermost_atom_A": 1.53, "most_displaced_atom_of_the_slab": "Al, by 0.24 Å", "adatom's_Hirshfeld_moment_muB": 1.96, "cell's_moment_muB": 2.02, "change_in_the_work_function_eV": -0.21, "adatom's_rough_share_of_the_motion_along_the_path": 0.92, "atoms_around_the_adatom_A": "Co 0.00 0.00 0.00; Al -0.80 -1.42 -1.66; Al 0.83 1.40 -1.66; Al 2.05 -1.18 -1.34; Ru -2.02 1.17 -1.78; Al -0.67 0.39 -3.77; Al -3.54 -1.27 -1.53; Al -0.67 3.70 -1.53; Ru 0.74 -3.69 -1.84; Ru 3.57 1.21 -1.84"}, "end of the exchange": {"energy_over_the_lowest_site_eV": -1.888, "nearest_neighbours_A": "1 Al at 2.38, 2 Al at 2.46, 3 Al at 2.50, 1 Al at 2.51, 1 Ru at 3.09, 1 Ru at 3.11", "height_over_the_clean_slab's_outermost_atom_A": -0.47, "most_displaced_atom_of_the_slab": "Al, by 2.22 Å, with its neighbours 1 Ru at 2.48, 1 Co at 2.50, 1 Al at 2.64 Å", "place": "in the place of the atom that it pushed out", "adatom's_Hirshfeld_moment_muB": 0.92, "cell's_moment_muB": 1.01, "change_in_the_work_function_eV": -0.09, "atoms_around_the_adatom_A": "Co 0.00 0.00 0.00; Al -1.23 -0.72 -1.91; Al 0.20 1.71 -1.75; Al 1.59 -0.69 -1.74; Al -2.45 0.14 0.46; Al 2.33 -0.30 0.83; Al -1.09 -2.20 0.46; Al 0.93 2.18 0.81; Ru -1.38 2.77 0.11; Ru 1.71 -2.59 0.11; Al -2.58 1.72 -1.83; Al 0.20 -3.10 -1.84; Al 3.10 1.78 -1.40"}, "other site 1": {"energy_over_the_lowest_site_eV": 0.13, "place": "an hcp hollow (above an atom of the second layer)", "nearest_neighbours_A": "3 Al at 2.39", "height_over_the_clean_slab's_outermost_atom_A": 1.71, "most_displaced_atom_of_the_slab": "Al, by 0.09 Å", "adatom's_Hirshfeld_moment_muB": 1.97, "cell's_moment_muB": 2.03, "change_in_the_work_function_eV": -0.27, "atoms_around_the_adatom_A": "Co 0.00 0.00 0.00; Al -1.47 0.85 -1.69; Al 1.47 0.85 -1.69; Al 0.00 -1.70 -1.69; Ru 0.00 3.26 -2.01; Ru -2.82 -1.63 -2.01; Ru 2.82 -1.63 -2.01; Al 0.00 0.00 -4.01"}, "rearranged structure": {"energy_over_the_lowest_site_eV": -2.377, "nearest_neighbours_A": "1 Al at 2.30, 1 Al at 2.41, 1 Al at 2.45, 1 Al at 2.48, 1 Al at 2.54, 1 Al at 2.57, 1 Al at 2.58, 1 Al at 2.92, 1 Ru at 2.98", "height_over_the_clean_slab's_outermost_atom_A": -0.43, "most_displaced_atom_of_the_slab": "Al, by 2.00 Å, with its neighbours 1 Co at 2.48, 1 Ru at 2.56, 2 Al at 2.65, 1 Al at 2.78 Å", "adatom's_Hirshfeld_moment_muB": 0.0, "change_in_the_work_function_eV": -0.17, "atoms_around_the_adatom_A": "Co 0.00 0.00 0.00; Al -1.22 -0.56 -1.87; Al 1.99 -0.86 1.04; Al 1.77 -0.52 -1.62; Al 1.69 1.73 0.53; Al -2.08 -1.30 0.65; Al 0.25 1.78 -1.84; Al 0.25 -2.57 0.02; Al -1.01 2.71 0.40; Ru -2.84 0.90 -0.02; Al -2.61 2.05 -2.04; Ru 3.92 0.56 0.05; Al 3.11 1.99 -1.87"}}, "in_the_other_searches": {"PBEsol": {"lowest site": {"place": "an hcp hollow (above an atom of the second layer)", "nearest_neighbours_A": "3 Al at 2.23", "size_of_the_adatom's_moment_muB": 0.0}, "saddle of the easiest hop": {"place": "a bridge", "nearest_neighbours_A": "1 Al at 2.19, 1 Al at 2.20, 1 Al at 2.51", "size_of_the_adatom's_moment_muB": 0.84}}}, "clean_surface": {"work_function_eV": {"r²SCAN+rVV10": 4.26, "PBEsol": 4.23, "RPBE": 4.08}, "top_layer's_d_band_centre_from_the_Fermi_level_eV": {"r²SCAN+rVV10": {"Ru": -1.17}}}, "free_atom": {"moment_muB": {"r²SCAN+rVV10": 3.0, "PBEsol": 3.0, "RPBE": 3.0}}, "notes_on_the_results": {"doubts": ["r²SCAN+rVV10 converged on a lower minimum than the one given, which the search's last paths don't include, so it may have missed a lower site.", "PBEsol converged on a lower minimum than the one given, which the search's last paths don't include, so it may have missed a lower site.", "The search met a structure in which the atom has gone beneath the surface, or displaced or reacted with its atoms, and which is 2.38 eV lower in r²SCAN+rVV10 and 3.38 eV lower in PBEsol. So any barriers are those of a metastable adatom, and the barrier to that structure, which wasn't calculated, may be lower.", "The methods give the adatom unlike spins at its lowest site, with 2.0 μB in r²SCAN+rVV10, 0.0 μB in PBEsol and 0.0 μB in RPBE."]}, "run_times": ["r²SCAN+rVV10 relaxation of a bulk metal in the DFT code (1 atoms): 7 s on 8 vCPUs (AMD EPYC).", "r²SCAN+rVV10 relaxation of a clean slab (64 atoms): 142 s on 16 vCPUs (AMD EPYC).", "search for sites and paths on the learned potential PET-OMat-S v1.0.0 (65 atoms): 433 s on 8 vCPUs (AMD EPYC).", "r²SCAN+rVV10 single points that steer the search in the DFT code, 6 runs (65 atoms): 13 to 21 s each on one H100.", "search for sites and paths on the learned potential PET-OMat-S v1.0.0, corrected to the DFT points so far, 9 runs (65 atoms): 348 to 630 s each on 8 vCPUs (AMD EPYC, Intel Xeon).", "r²SCAN+rVV10 points that settle a minimum, and its search for lower states, in the DFT code, 5 runs (65 atoms): 32 to 58 s each on one H100.", "r²SCAN+rVV10 points that settle a saddle, and its search for lower states, in the DFT code, 2 runs (65 atoms): 48 to 57 s each on one H100.", "r²SCAN+rVV10 single point of a clean slab, with the search for lower states, in the DFT code (64 atoms): 24 s on one H100.", "r²SCAN+rVV10 states of a free atom in the DFT code (1 atoms): 152 s on 8 vCPUs (AMD EPYC).", "r²SCAN+rVV10 single points for the adatom's vibrations in the DFT code, 2 runs (65 atoms): 30 to 36 s each on one H100.", "PBEsol relaxation of a bulk metal in the DFT code (1 atoms): 5 s on 8 vCPUs (AMD EPYC).", "PBEsol relaxation of a clean slab, 2 runs (64 atoms): 10 to 14 s each on one H100.", "PBEsol single point of a clean slab, with the search for lower states, in the DFT code (64 atoms): 14 s on one H100.", "PBEsol states of a free atom in the DFT code (1 atoms): 26 s on 8 vCPUs (AMD EPYC).", "PBEsol points that settle a minimum, and its search for lower states, in the DFT code, 8 runs (65 atoms): 28 to 60 s each on one H100.", "PBEsol points that settle a saddle, and its search for lower states, in the DFT code, 4 runs (65 atoms): 42 to 55 s each on one H100.", "PBEsol single points that steer the search in the DFT code, 4 runs (65 atoms): 11 to 15 s each on one H100.", "RPBE relaxation of a bulk metal in the DFT code (1 atoms): 6 s on 8 vCPUs (AMD EPYC).", "RPBE relaxation of a clean slab, 2 runs (64 atoms): 12 to 27 s each on one H100.", "RPBE single point of a clean slab, with the search for lower states, in the DFT code (64 atoms): 13 s on one H100.", "RPBE states of a free atom in the DFT code (1 atoms): 30 s on 8 vCPUs (AMD EPYC).", "RPBE points that settle a minimum, and its search for lower states, in the DFT code, 2 runs (65 atoms): 35 to 52 s each on one H100.", "RPBE points that settle a saddle, and its search for lower states, in the DFT code, 2 runs (65 atoms): 30 to 35 s each on one H100."]}